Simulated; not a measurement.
{"formula": "Fe3VSe4", "space_group": "P-4", "property": "orbital make-up of the electronic states", "method": {"name": "r²SCAN, with Löwdin's projections of the states", "program": "our DFT code", "known_error": "In our tests on 61 crystals, our DFT code and VASP agreed within 0.05 eV on a centre and 1 point on a share nine times in ten, but another choice of orbitals often changes a share by 10 to 60% of itself, and typically moves a centre by 0.1 eV, or by 0.3 for an early metal's d and 0.7 for a metal's p."}, "notes": ["Our DFT code projects the states on free atoms' orbitals, made orthogonal by Löwdin's method, and our own script averages over energy, so counts and shares are approximate.", "A shell's centre is the mean energy of the middle 80% of its filled states, over all its element's atoms, and its marks are the means around their 10% and 90% points. Its count includes its share of the bonds, so a formally empty shell has one too.", "Energies are from the valence-band top, and states are counted down to −12 eV, or −17 for V 3d and Se 4p. A shell may have gaps between its marks, so its centre is a mean and needn't be a level. Weight in a distant band can pull a mark far out, and the centre too.", "The shares of the highest filled and the lowest empty state are means over any states that are degenerate with them. Those within 0.3 eV can differ, since a flatter band nearby can outweigh that state.", "The rest of the states lies in shells that aren't named, such as most elements' outer s, or in no orbital, as between the atoms. Most metals' empty p shells aren't projected on, so their neighbours' counts and shares take in part of that weight.", "These states are calculated without spin–orbit coupling, which would split Se 4p.", "The remaining notes are on the crystal's structure and ground state.", "r²SCAN's large moments can open a gap in a chalcogenide or pnictide of Fe, Co or Ni that is really a metal, as FeSe is, though a real gap may also be over twice as wide.", "r²SCAN can choose the wrong magnetic order, or give one to a crystal that really has none.", "r²SCAN puts the magnetic metals Cr, Fe and Co too low in energy beside many of their compounds, so this crystal's energy above the hull may be too high."], "caution": "The crystal's structure or ground state is in some doubt; see the notes after the results.", "values": {"filled_shells": {"Fe 3d": {"electrons_per_atom": 6.5, "centre_eV": -2.83, "lower_mark_eV": -4.7, "upper_mark_eV": -0.5}, "V 3d": {"electrons_per_atom": 4.0, "centre_eV": -1.97, "lower_mark_eV": -5.2, "upper_mark_eV": -0.2}, "Se 4p": {"electrons_per_atom": 4.7, "centre_eV": -3.88, "lower_mark_eV": -5.5, "upper_mark_eV": -1.8}}, "shares_within_0.3_eV_of_the_valence_band_top_percent": {"Fe 3d": 62, "V 3d": 23, "Se 4p": 7, "the rest": 8}, "shares_within_0.3_eV_of_the_conduction_band_bottom_percent": {"Fe 3d": 60, "V 3d": 27, "Se 4p": 7, "the rest": 6}, "shares_of_the_highest_filled_state_percent": {"Fe 3d": 66, "V 3d": 21, "Se 4p": 6, "the rest": 6}, "shares_of_the_lowest_empty_state_percent": {"Fe 3d": 58, "V 3d": 29, "Se 4p": 5, "the rest": 8}}, "structure": {"cell": {"a": 5.622, "c": 5.529}, "sites": [["Fe", "1a", 0, 0, 0], ["Fe", "2g", 0, 0.5, 0.4799], ["V", "1b", 0, 0, 0.5], ["Se", "4h", 0.2412, 0.2599, 0.7491]], "relaxed_in": "r²SCAN", "starting_structure": "a calculated one from the Alexandria database"}, "ground_state": {"method": "r²SCAN", "program": "our DFT code", "energy_above_hull_meV_per_atom": 70, "magnetic_order": "antiferromagnetic"}, "notes_on_the_results": {"notes": ["The remaining notes are on the crystal's structure and ground state.", "The crystal's relaxation began in space group P-43m with 8 atoms in the primitive cell, and didn't keep that symmetry.", "Against the structure on which the magnetic orders were first compared, the lowest one's relaxation strains the crystal by up to 1.7% and shifts atoms by up to 0.11 Å."]}, "run_times": {"this_property": ["Our DFT code, r²SCAN single point with density of states (16 atoms, 75 k-points, 500-point k-mesh for the density of states, spin-polarised): 2.3 min on 16 vCPUs (AMD EPYC)."]}}